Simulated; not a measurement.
{"formula": "TlNpPuO6", "space_group": "C2/m", "property": "orbital make-up of the electronic states", "method": {"name": "r²SCAN+U (U = 1 eV on Np and 1 eV on Pu), with Löwdin's projections of the states", "program": "dft", "known_error": "We haven't tested it with a U on an f shell, and without a U another choice of orbitals often changes a share by 10 to 60% of itself, and typically moves a centre by 0.1 eV, or by 0.3 for an early metal's d and 0.7 for a metal's p."}, "notes": ["The DFT code projects the states on free atoms' orbitals, made orthogonal by Löwdin's method, and our own script averages over energy, so counts and shares are approximate.", "A shell's centre is the mean energy of the middle 80% of its filled states, over all its element's atoms, and its marks are the means around their 10% and 90% points. Its count includes its share of the bonds, so a formally empty shell has one too.", "What a shell has below the lowest energy that is counted, as in the 2s bands of N, O and F, is left out, so its count can be short.", "Energies are from the valence-band top, and states are counted down to −12 eV, or −17 for Tl 6s. A shell may have gaps between its marks, so its centre is a mean and needn't be a level. Weight in a distant band can pull a mark far out, and the centre too.", "The U lowers the filled states of the shell that it acts on and raises the empty ones, so these figures depend on its size.", "In reality the 5f states of Np and Pu are much changed by spin–orbit coupling and by correlation, which are left out, so their figures are only a rough guide.", "The shares of the highest filled and the lowest empty state are means over any states that are degenerate with them. Those within 0.3 eV can differ, since a flatter band nearby can outweigh that state.", "The rest of the states lies in shells that aren't named, such as most elements' outer s, or in no orbital, as between the atoms. Most metals' empty p shells aren't projected on, so their neighbours' counts and shares take in part of that weight.", "The d shells of Np and Pu are wide enough to take in part of the neighbours' states, so their weight in the filled states can be too high.", "These states are calculated without spin–orbit coupling, which would split Tl 6p.", "The remaining notes are on the crystal's structure and ground state.", "The ground state's moments on neptunium and plutonium are the spins alone, without the orbital moments that spin–orbit coupling brings. The real moments on neptunium and plutonium, and their order, may be quite different, or they may vanish.", "With spin–orbit coupling a gap in r²SCAN+U is usually too narrow, so it needn't be nearer the real one than the gap without.", "r²SCAN+U can choose the wrong magnetic order, or give one to a crystal that really has none."], "caution": "The crystal's structure or ground state is in some doubt; see the notes after the results.", "values": {"filled_shells": {"Tl 6s": {"electrons_per_atom": 1.9, "centre_eV": -3.6, "lower_mark_eV": -5.1, "upper_mark_eV": -1.9}, "Tl 6p": {"electrons_per_atom": 0.3, "centre_eV": -2.63, "lower_mark_eV": -4.6, "upper_mark_eV": -0.9}, "Np 6d": {"electrons_per_atom": 1.6, "centre_eV": -3.6, "lower_mark_eV": -4.6, "upper_mark_eV": -2.1}, "Np 5f": {"electrons_per_atom": 3.6, "centre_eV": -1.73, "lower_mark_eV": -3.3, "upper_mark_eV": -0.5}, "Pu 6d": {"electrons_per_atom": 1.5, "centre_eV": -3.43, "lower_mark_eV": -4.8, "upper_mark_eV": -1.8}, "Pu 5f": {"electrons_per_atom": 4.6, "centre_eV": -1.7, "lower_mark_eV": -3.2, "upper_mark_eV": -0.3}, "O 2p": {"electrons_per_atom": 4.5, "centre_eV": -2.47, "lower_mark_eV": -4.1, "upper_mark_eV": -0.9}}, "shares_within_0.3_eV_of_the_valence_band_top_percent": {"O 2p": 49, "Pu 5f": 42, "Np 5f": 4, "Tl 6p": 1, "Np 6d": 1, "the rest": 3}, "shares_within_0.3_eV_of_the_conduction_band_bottom_percent": {"Pu 5f": 62, "Np 5f": 24, "O 2p": 9, "the rest": 5}, "shares_of_the_highest_filled_state_percent": {"O 2p": 48, "Pu 5f": 45, "Np 5f": 2, "the rest": 4}, "shares_of_the_lowest_empty_state_percent": {"Pu 5f": 57, "Np 5f": 31, "O 2p": 7, "the rest": 5}, "other_spins_edge_below_the_valence_band_top_eV": 0.51, "other_spins_edge_above_the_conduction_band_bottom_eV": 0.79, "top_and_bottom_have_opposite_spins": false}, "structure": {"cell": {"a": 13.689, "b": 7.811, "c": 7.934, "beta": 125.04}, "sites": [["Tl", "4i", 0.4508, 0, 0.7158], ["Np", "2a", 0, 0, 0], ["Np", "2c", 0, 0, 0.5], ["Pu", "4e", 0.25, 0.25, 0], ["O", "4i", 0.0621, 0, 0.2843], ["O", "4i", 0.3232, 0, 0.0884], ["O", "8j", 0.1162, 0.1794, 0.6708], ["O", "8j", 0.1219, 0.2014, 0.0506]], "relaxed_in": "r²SCAN+U (U = 1 eV on Np and 1 eV on Pu)", "starting_structure": "a calculated one from the Alexandria database"}, "ground_state": {"method": "r²SCAN+U", "program": "dft", "energy_above_hull_meV_per_atom": 149, "magnetic_order": "ferrimagnetic"}, "notes_on_the_results": {"notes": ["The remaining notes are on the crystal's structure and ground state.", "The crystal's relaxation began in space group Imma with 18 atoms in the primitive cell, and didn't keep that symmetry.", "The electrons with a U may settle in several states, and this is the lowest that a search found in this cell. An order of f orbitals can distort a crystal far more here than it really does."]}, "run_times": {"this_property": ["r²SCAN+U single point with density of states (18 atoms, 5×5×5 k-mesh, 10×10×10 k-mesh for the density of states, spin-polarised): 6.6 min on 16 vCPUs (Intel Xeon)."]}}